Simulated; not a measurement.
{"material": "amorphous Si₇₈Zr₂₂ oxynitride with 63% N", "family": "silicate glasses and oxynitrides", "design": {"base": "Si", "second": "Zr", "second_percent": 22, "third": null, "third_percent": 0, "fourth": null, "fourth_percent": 0, "nitrogen": 63}, "nominal_atomic_percent": {"N": 38.01, "O": 22.32, "Si": 30.94, "Zr": 8.73}, "method": "One cell of this glass, which learned potentials quenched from the melt and DFT then relaxed. One cell's values scatter about the glass's. Springs kept the hot anions from pairing. So fast a quench leaves more disorder than a real glass has, and the composition may really crystallise or unmix. VASP then calculated the cells in r²SCAN+rVV10 at one k-point, without spin. A cell counts as relaxed if no force is over 0.15 eV/Å. A learned potential proposes how the ions follow a strain or a field, and directions in which it slides are pinned. That can leave one cell's modulus a fifth too high. The moduli are Voigt's averages, an upper bound. Neighbours are counted within 1.32 times the cation's usual distance to its three nearest anions, and their means are over the cations. The mean bond length averages each kind of bond's median. The formation energy is from the elements' crystals and molecules, whose runs had their own cutoff and k-meshes, with no correction. The electrons' responses are plain r²SCAN's. The spectrum is of independent electrons on a finer mesh, with the empty bands raised by HSE06's shift. Tauc's line is fitted where α is 30,000 to 200,000 per cm, and no gap is given where it ends well below the cells' lowest transitions. The index is at 633 nm, from ε∞ in a finite field, with that spectrum's dispersion.", "check_against_measurements": {"summary": "Against measurements on dense films and bulk glasses of oxides and oxynitrides, this method's mean error, and its root-mean-square error in a change, were: density 1% low and 5% (45 cases); Young's modulus 18% low and 21% (29 cases); index 1% high and 3% (34 cases); dielectric constant κ 3% low and 37% (76 cases); Tauc gap 13% low and 23% (31 cases, and 1 with no value). Over amorphous materials of all sorts, they were 1% high and 2% for 50 bond lengths, and 1% high and 13% for 53 coordination numbers. No formation energy or thermal conductivity was compared.", "properties": {"density": {"bar": "met", "least_change_taken_as_resolved": "12%"}, "Young's modulus": {"bar": "missed, with an error in a change of 21% (23% among films), against a bar of 11% and 64% for predicting no change", "least_change_taken_as_resolved": "26%"}, "refractive index": {"bar": "missed, with an error in a change of 4.1% among films, against a bar of 3.5% and 19% for predicting no change", "least_change_taken_as_resolved": "7%"}, "dielectric constant κ": {"bar": "missed, with an error in a change of 37% (45% among films), against a bar of 15% and 90% for predicting no change", "least_change_taken_as_resolved": "45%"}, "Tauc gap": {"bar": "missed, with an error in a change of 23%, against a bar of 9% and 39% for predicting no change", "least_change_taken_as_resolved": "26%"}, "mean bond length": {"bar": "missed, with an error in a change of 2.7% among films, against a bar of 2% and 22% for predicting no change", "least_change_taken_as_resolved": "4%"}, "mean coordination number": {"bar": "missed, with an error in a change of 13% (15% among films), against a bar of 10% and 69% for predicting no change", "least_change_taken_as_resolved": "17%"}}}, "atoms_in_the_cell": {"N": 40, "O": 22, "Si": 32, "Zr": 9}, "density_g_per_cm3": 3.536, "youngs_modulus_gpa": 173.102, "mean_coordination": 4.39, "mean_bond_length_angstrom": 1.855, "formation_energy_ev_per_atom": -1.81, "static_dielectric_constant": 11.432, "refractive_index": 2.074, "tauc_gap_ev": 3.54, "bulk_modulus_gpa": 129.767, "shear_modulus_gpa": 67.741, "electronic_dielectric_constant": 4.131, "hse06_gap_between_levels_at_gamma_ev": 3.506, "failures": [], "structure_from_the_learned_potential": {"cubic_cell_side_angstrom": 10.74, "positions_angstrom": {"N": [[9.026, 3.738, 8.192], [10.614, 0.026, 9.994], [4.491, 1.765, 9.543], [9.024, 6.241, 6.849], [7.875, 4.081, 5.919], [5.893, 7.606, 6.712], [6.37, 3.685, 8.889], [9.007, 8.571, 0.271], [9.734, 8.681, 7.865], [1.647, 5.293, 3.37], [9.399, 4.523, 3.653], [3.3, 0.899, 7.151], [3.771, 4.466, 10.119], [4.971, 9.857, 8.677], [2.062, 1.88, 0.273], [8.543, 8.345, 5.052], [5.018, 2.5, 5.296], [4.026, 7.77, 10.591], [7.088, 2.817, 3.311], [9.163, 0.018, 1.788], [1.0, 7.061, 6.864], [9.259, 0.099, 6.178], [0.603, 4.193, 0.304], [7.141, 1.707, 7.464], [3.237, 6.737, 5.569], [6.605, 8.145, 9.436], [7.306, 9.777, 7.106], [2.798, 3.67, 5.486], [4.916, 0.969, 2.793], [3.787, 6.252, 8.079], [10.008, 6.99, 2.455], [4.234, 6.343, 2.125], [9.599, 2.256, 4.708], [2.88, 3.565, 1.93], [1.193, 1.307, 5.444], [7.265, 6.436, 3.358], [3.85, 9.139, 2.427], [0.399, 2.253, 2.501], [2.368, 9.483, 5.427], [1.733, 7.698, 1.781]], "O": [[1.071, 7.826, 4.242], [0.89, 8.483, 9.662], [6.167, 2.303, 0.734], [10.616, 10.513, 3.808], [10.392, 6.215, 9.115], [1.158, 10.568, 1.594], [2.048, 6.159, 10.216], [7.944, 0.185, 10.06], [8.493, 6.107, 10.718], [1.093, 10.318, 7.61], [6.862, 0.672, 4.894], [5.334, 5.273, 5.901], [4.0, 3.474, 7.568], [6.543, 7.376, 1.089], [0.154, 4.375, 6.145], [2.643, 10.497, 9.763], [6.361, 4.732, 1.476], [5.403, 10.1, 0.564], [6.62, 9.483, 2.848], [4.593, 4.492, 3.545], [1.525, 4.133, 8.513], [8.487, 3.327, 0.77]], "Si": [[1.954, 4.504, 10.001], [4.535, 6.616, 6.623], [4.689, 3.483, 9.028], [3.635, 6.31, 9.717], [7.428, 3.357, 7.567], [7.568, 0.534, 6.37], [1.978, 0.111, 6.357], [10.573, 0.676, 2.38], [3.79, 0.39, 8.736], [8.865, 5.923, 3.056], [10.325, 0.86, 5.165], [9.385, 4.587, 6.745], [6.013, 6.186, 2.097], [7.111, 3.291, 1.633], [8.386, 3.337, 4.36], [10.265, 7.06, 7.68], [8.825, 9.226, 6.508], [3.663, 2.378, 6.391], [9.16, 10.296, 0.152], [3.247, 5.016, 2.744], [6.196, 8.828, 7.866], [1.971, 7.825, 5.712], [0.182, 9.61, 8.709], [1.339, 3.009, 1.33], [5.215, 8.926, 10.145], [0.923, 6.747, 2.985], [3.456, 7.739, 1.499], [5.908, 1.7, 4.036], [5.25, 10.116, 2.243], [7.679, 7.543, 10.629], [1.429, 0.37, 10.694], [4.477, 4.12, 5.073]], "Zr": [[2.081, 5.21, 6.911], [0.051, 7.258, 0.169], [6.604, 1.464, 9.493], [4.075, 2.166, 1.042], [0.736, 3.361, 4.364], [9.413, 4.402, 10.091], [2.026, 9.495, 3.321], [7.381, 6.573, 5.604], [8.482, 8.952, 3.051]]}}, "structure_relaxed_by_dft": {"cubic_cell_side_angstrom": 10.732, "positions_angstrom": {"N": [[9.004, 3.734, 8.181], [10.593, 0.033, 9.991], [4.452, 1.773, 9.547], [9.017, 6.245, 6.837], [7.863, 4.07, 5.919], [5.909, 7.603, 6.698], [6.35, 3.67, 8.887], [8.994, 8.563, 0.295], [9.738, 8.674, 7.848], [1.649, 5.262, 3.352], [9.389, 4.539, 3.675], [3.308, 0.886, 7.135], [3.747, 4.496, 10.099], [4.994, 9.875, 8.683], [2.056, 1.879, 0.27], [8.557, 8.312, 5.027], [5.023, 2.5, 5.299], [4.025, 7.78, 10.581], [7.077, 2.818, 3.302], [9.168, 0.006, 1.812], [1.02, 7.034, 6.884], [9.252, 0.091, 6.145], [0.612, 4.218, 0.323], [7.122, 1.697, 7.462], [3.248, 6.728, 5.545], [6.609, 8.144, 9.429], [7.32, 9.763, 7.095], [2.803, 3.663, 5.467], [4.923, 0.969, 2.8], [3.784, 6.282, 8.064], [10.008, 6.974, 2.44], [4.23, 6.341, 2.118], [9.596, 2.257, 4.685], [2.907, 3.555, 1.918], [1.196, 1.335, 5.464], [7.256, 6.432, 3.335], [3.835, 9.143, 2.432], [0.427, 2.26, 2.507], [2.329, 9.474, 5.411], [1.734, 7.684, 1.789]], "O": [[1.057, 7.78, 4.255], [0.875, 8.482, 9.659], [6.155, 2.299, 0.713], [10.659, 10.518, 3.811], [10.355, 6.206, 9.112], [1.166, 10.564, 1.584], [2.036, 6.192, 10.202], [7.927, 0.19, 10.088], [8.494, 6.093, 0.011], [1.09, 10.32, 7.608], [6.864, 0.67, 4.89], [5.336, 5.261, 5.916], [3.95, 3.473, 7.581], [6.514, 7.361, 1.067], [0.15, 4.386, 6.139], [2.644, 10.477, 9.753], [6.355, 4.726, 1.458], [5.398, 10.105, 0.574], [6.625, 9.467, 2.844], [4.61, 4.507, 3.545], [1.489, 4.144, 8.513], [8.497, 3.322, 0.789]], "Si": [[1.945, 4.532, 9.996], [4.54, 6.624, 6.614], [4.67, 3.488, 9.036], [3.633, 6.329, 9.7], [7.408, 3.349, 7.566], [7.57, 0.531, 6.366], [1.971, 0.117, 6.352], [10.58, 0.689, 2.382], [3.782, 0.397, 8.731], [8.85, 5.909, 3.012], [10.328, 0.874, 5.167], [9.366, 4.587, 6.744], [6.001, 6.177, 2.091], [7.102, 3.282, 1.624], [8.374, 3.337, 4.362], [10.26, 7.053, 7.674], [8.834, 9.209, 6.481], [3.664, 2.373, 6.386], [9.15, 10.28, 0.17], [3.256, 5.009, 2.732], [6.204, 8.826, 7.859], [1.969, 7.807, 5.718], [0.17, 9.612, 8.703], [1.353, 3.019, 1.328], [5.223, 8.926, 10.149], [0.916, 6.72, 2.984], [3.458, 7.743, 1.497], [5.909, 1.7, 4.039], [5.245, 10.103, 2.258], [7.678, 7.533, 10.629], [1.425, 0.372, 10.672], [4.487, 4.117, 5.066]], "Zr": [[2.087, 5.18, 6.906], [0.069, 7.232, 0.17], [6.567, 1.418, 9.48], [4.071, 2.128, 1.057], [0.738, 3.381, 4.363], [9.407, 4.384, 10.08], [1.989, 9.461, 3.309], [7.38, 6.559, 5.581], [8.498, 8.954, 3.034]]}}, "run_times": ["melt and quench on the learned potential PET-MAD-S 1.6 (with VASP's single points, to correct its pressure), 6 runs (98 to 103 atoms): 5,703 to 8,272 s each on 4 vCPUs (AMD EPYC).", "r²SCAN+rVV10 relaxation in VASP, 6 runs (98 to 103 atoms): 228 to 589 s each on 16 vCPUs (AMD EPYC, Intel Xeon).", "r²SCAN response to a field in VASP, 4 runs (101 to 103 atoms): 1,649 to 2,301 s each on 16 vCPUs (AMD EPYC).", "r²SCAN+rVV10 force constants in VASP, 4 runs (101 to 103 atoms): 510 to 748 s each on 16 vCPUs (AMD EPYC).", "r²SCAN+rVV10 elastic constants in VASP, 6 runs (98 to 103 atoms): 624 to 1,195 s each on 16 vCPUs (AMD EPYC).", "HSE06 levels in VASP, 4 runs (101 to 103 atoms): 125 to 191 s each on 16 vCPUs (AMD EPYC).", "r²SCAN optical spectrum in VASP, 4 runs (101 to 103 atoms): 521 to 867 s each on 16 vCPUs (AMD EPYC)."]}